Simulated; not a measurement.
{"compound": "Fe(C11H11ClSi)", "formula": "C11H11ClFeSi", "g_per_mol": 262.6, "ligands_with_charges_guessed_from_their_bond_lengths": {"C11H11ClSi": "C[Si](Cl)(c1ccc[cH-]1)c1ccc[cH-]1, bound by 10 C"}, "crystal": "The start is a measured structure (at 150 K, Chan et al., 2005, doi:10.1107/S1600536805001352; COD 2205071). As it's used here, it's in Cc and is made of molecules, with 2 C11H11ClFeSi in a primitive cell.", "method": "Plane-wave PAW DFT in VASP 6.6.1, at 520 eV, without spin–orbit coupling. rev-vdW-DF2 relaxed the crystal, with its cell and in its starting symmetry unless a mode at Γ proved clearly unstable, and the free molecule. r²SCAN-D4, r²SCAN+rVV10 and, in all but the dearest crystals, PBE0-D4 are single points on those structures. The compound is taken to stay this crystal and to evaporate whole: melting, other crystal forms, the loss of a ligand and decomposition weren't calculated, so a value doesn't show that it can be sublimed. Each molecule is in a cube that keeps it over 9 Å from its images, with a dipole correction. The crystal's k-mesh is 2×2×2 for its energies, in a primitive cell of 7.8×8.4×8.4 Å. PBE0's exact exchange is cut off at 7 Å in both phases. No larger or smaller molecule was tried in the vapour. Every method shares rev-vdW-DF2's harmonic vibrations. The crystal has no thermal expansion or disorder, which overstates the entropy of sublimation and the pressure. The gas is ideal, with one conformer and any mirror image. Above its melting point the real pressure is the liquid's, which is lower. The vibrations come from finite differences, of 0.007 Å in the gas and 0.007 Å in the crystal, in a cell of 200 atoms at one k-point, with Phonopy and no dipole–dipole correction. Imaginary modes count as real, and none as under 8 cm⁻¹. By our own approximation, each group that can turn has a weak further spring, so that its entropy tends to a free rotor's and doesn't grow without limit.", "known_errors": ["In a check against measurements, rev-vdW-DF2 met our marks for enthalpies and temperatures, but missed our mark for changes between like compounds. They're mostly halides, carbonyls, cyclopentadienyls and β-diketonates, with no amide or alkoxide. Some vibrations, single points and gases' shapes were redone after its first scores.", "On 69 measured crystals the enthalpy's mean error was 13% in rev-vdW-DF2, 13% in r²SCAN-D4, 19% in r²SCAN+rVV10 and 11% in PBE0-D4, with biases of +8%, +3%, +17% and +3%. Part of that is the measurements', as two of one compound differ by 13% on average, in the 39 that have several. In rev-vdW-DF2 the change between 92 like pairs was off by 14 kJ/mol (81% of its mean size), with the right sign in 40 of the 53 changes of 10 kJ/mol or more.", "On 29, the kelvins at which a measured pressure is reached were off by 8%, 12%, 8% and 12%, in that order of methods, and the pressures by a mean 1.0, 1.6, 1.0 and 1.7 powers of ten. For the 16 metal-organics, hypothetical packings included, log10 of the calculated pressure over the measured one averaged +1.2, +1.9, +0.1 and +2.4, and 9 M(acac)3's entropies of sublimation were 12 to 20% too high, which r²SCAN+rVV10's high enthalpies offset.", "Hypothetical packings were off by 24% in 25 enthalpies and 15% in 6 temperatures, in rev-vdW-DF2. The worst temperature, ZrBr4's, was off by -44%.", "A second DFT program, our DFT code, repeated 44 early crystals' static energies on the same structures. It differed by a mean 1.5% in r²SCAN+rVV10, but was always lower in rev-vdW-DF2: by 4 to 7% for compounds with carbon, and by up to 18% for halides.", "In small crystals, 680 eV (six tested) or finer grids (five) moved the static energies by 0.6% at most. Another 3 Å on the least vacuum and the mesh's least repeat (eleven) moved them by up to 0.3%, or 2% in SbI3. A larger cell for the vibrations moved six crystals' entropies by up to 1.6%, and their lowest optical modes by up to 7%, but in 39 whose first cell had forces of over 0.04 eV/Å it moved the entropy by up to 6%, and in 17 of those a low mode by 10 to 58%. ", "For a random 30 early molecules of over 35 atoms, a longer search of the gas's shapes, from another seed, gained at most 0.6 kJ/mol (0.3% of the static energy). "], "spin": {"net_unpaired_electrons": "0", "about": "No other spin of the crystal's own molecule was calculated."}, "sublimation": [{"change": "Fe(C11H11ClSi), crystal → Fe(C11H11ClSi), gas", "static_energy_kJ_per_mol": {"rev-vdW-DF2": 99.4, "r²SCAN-D4": 89.2, "r²SCAN+rVV10": 101.4, "PBE0-D4": 91.3, "range": "12.2 kJ/mol, 13% of their mean size"}, "enthalpy_at_298_K_kJ_per_mol": {"rev-vdW-DF2": 94.5, "r²SCAN-D4": 84.3, "r²SCAN+rVV10": 96.4, "PBE0-D4": 86.4, "range": "12.1 kJ/mol, 13% of their mean size"}, "entropy_at_298_K_and_1_bar_J_per_mol_K": 193, "zero_point_change_kJ_per_mol": -2.3}], "vapour_pressure_over_the_crystal": {"°C": [25, 50, 100, 150], "log10_Pa": {"r²SCAN-D4": [0.3, 3.3, 4.6], "r²SCAN+rVV10": [-0.5, 1.6, 3.1], "PBE0-D4": [-0.1, 1.1, 3.0, 4.4]}, "K_at_which_it_is_133_Pa_(1_Torr)": {"rev-vdW-DF2": 382, "r²SCAN-D4": 340, "r²SCAN+rVV10": 390, "PBE0-D4": 349, "range": "50 K, 14% of their mean size"}}, "parts_of_the_first_static_energy_kJ_per_mol": {"parting_the_rigid_molecules_in_rev-vdW-DF2": 100.7, "their_relaxing_in_the_gas_in_rev-vdW-DF2": -1.3, "the_D4_term_of_r²SCAN-D4": 56.1, "the_D4_term_of_PBE0-D4": 93.9}, "in_rev-vdW-DF2": {"mean_bonds_Å": {"measured": {"Fe–C": 2.04}, "relaxed_crystal": {"Fe–C": 2.036}, "gas": {"Fe–C": 2.035}}, "crystal": {"density_g_per_cm3": 1.662, "short_contacts_between_molecules_Å": {"C···H": 2.59, "Cl···H": 2.72, "C···C": 3.44, "Fe···C": 4.15}, "lowest_optical_modes_at_Γ_cm-1": "38 43 52 57 60 63 63 76 87 93 104 112", "space_group": "Cc", "hall_symbol": "C -2yc", "cell_Å_and_degrees": [13.406, 10.125, 7.767, 90.0, 95.642, 90.0], "fractional_sites": "Fe 0.1480 0.7265 0.6554; Cl 0.4251 0.5634 0.5976; Si 0.8229 0.2133 0.5196; C 0.8736 0.3185 0.3535; C 0.0560 0.5674 0.5855; C 0.0279 0.6788 0.4776; C 0.1640 0.7784 0.9135; C 0.6372 0.3916 0.8084; C 0.1595 0.5395 0.5706; C 0.1141 0.7197 0.3960; C 0.2543 0.7236 0.8587; C 0.7110 0.4071 0.6881; C 0.1983 0.6338 0.4530; C 0.7853 0.3020 0.7163; H 0.9483 0.3566 0.4001; H 0.8237 0.4035 0.3213; H 0.8804 0.2610 0.2347; H 0.0079 0.5136 0.6665; H 0.9541 0.7243 0.4589; H 0.1225 0.7400 0.0162; H 0.5721 0.4543 0.8188; H 0.2036 0.4648 0.6448; H 0.1170 0.8051 0.3113; H 0.2909 0.6333 0.9082; H 0.7092 0.4817 0.5865"}, "gas": {"Fe(C11H11ClSi)": {"search": "The learned potential OrbMol-v2 relaxed 16 shaken starts, with any groups turned, and no other isomer tried. DFT relaxed the shape that it has in the crystal's start, and the potential's lowest. They ended within 0.3 kJ/mol.", "ligand_atoms_at_bonding_distance": "Fe has 10 C", "dipole_D": 2.48, "symmetry_within_0.3_Å": {"symmetry_number": 1}, "lowest_modes_cm-1": "75 96 139 152 174 177 200 219 268 305 392 402", "structure_Å": "Fe 0.764 0.351 -0.711; Cl -2.255 0.222 2.151; Si -0.987 -0.848 0.902; C -1.276 -2.676 1.100; C -0.148 1.407 -2.232; C 0.276 0.125 -2.705; C 2.278 1.300 0.323; C 2.719 0.017 -0.134; C -1.022 1.202 -1.117; C -0.336 -0.874 -1.882; C 1.111 1.108 1.130; C 1.823 -0.969 0.392; C -1.152 -0.224 -0.864; C 0.793 -0.309 1.183; H -1.085 -2.987 2.138; H -0.606 -3.249 0.439; H -2.315 -2.933 0.843; H 0.139 2.370 -2.648; H 0.941 -0.062 -3.546; H 2.748 2.255 0.099; H 3.584 -0.178 -0.762; H -1.474 1.987 -0.512; H -0.176 -1.947 -1.973; H 0.517 1.899 1.584; H 1.878 -2.038 0.189"}}}, "run_times": ["r²SCAN single point on a molecule, to choose its spin, in VASP (25 atoms): 73 s on 16 vCPUs (AMD EPYC).", "rev-vdW-DF2 relaxation of a crystal and its cell in VASP (50 atoms): 605 s on 16 vCPUs (AMD EPYC).", "rev-vdW-DF2 force constants of a crystal by finite differences in VASP, 4 runs (200 atoms): 6,757 to 9,179 s each on 16 vCPUs (AMD EPYC, Intel Xeon).", "phonons and free energies from the force constants, in Phonopy (50 atoms): 3 s on 4 vCPUs (AMD EPYC).", "single points on a crystal, up to r²SCAN+rVV10, in VASP (50 atoms): 154 s on 16 vCPUs (Intel Xeon).", "single points on a crystal, up to PBE0, in VASP (50 atoms): 1,235 s on 16 vCPUs (AMD EPYC).", "rev-vdW-DF2 single point on a molecule in its crystal's shape, in VASP (25 atoms): 96 s on 16 vCPUs (Intel Xeon).", "a search of a molecule's shapes, with the learned potential OrbMol-v2 (25 atoms): 52 s on 8 vCPUs (AMD EPYC).", "rev-vdW-DF2 relaxation of a molecule in VASP, 2 runs (25 atoms): 361 to 990 s each on 16 vCPUs (AMD EPYC, Intel Xeon).", "rev-vdW-DF2 force constants of a molecule by finite differences in VASP, 2 runs (25 atoms): 1,829 to 2,175 s each on 16 vCPUs (AMD EPYC).", "single points on a molecule, up to r²SCAN+rVV10, in VASP (25 atoms): 300 s on 16 vCPUs (Intel Xeon).", "single points on a molecule, up to PBE0, in VASP (25 atoms): 156 s on 16 vCPUs (Intel Xeon)."]}